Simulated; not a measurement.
{"formula": "Sc3CuAl", "space_group": "Cmcm", "property": "plasma frequency and Fermi velocity", "method": {"name": "r²SCAN", "program": "The DFT code and BoltzTraP2 26.3.1", "known_error": "In our tests on 28 metals, its plasma frequencies missed the measured ones by 13% in the median and were mostly too high, most of all in the magnets Fe and FeSn, at 1.7 and 2.6 times the measured."}, "notes": ["BoltzTraP2 interpolated the bands from 3112 irreducible k-points. The sums over the Fermi surface are at 300 K, without spin–orbit coupling. The plasma frequency is Drude's, unscreened. All electrons are taken to have one mean free path λ, which isn't calculated. Correlations that make electrons heavier are left out.", "These are the figures of the magnetic order that is given, and can change much with that order.", "The remaining notes are on the crystal's structure and ground state.", "r²SCAN can give a metal moments that are too large, or that the real one lacks, and can choose the wrong order."], "caution": "The crystal's structure or ground state is in some doubt; see the notes after the results.", "structure": {"cell": {"a": 4.723, "b": 17.792, "c": 4.718}, "sites": [["Sc", "4c", 0, 0.061, 0.25], ["Sc", "4c", 0, 0.2493, 0.25], ["Sc", "4c", 0, 0.4361, 0.25], ["Cu", "4c", 0, 0.6583, 0.25], ["Al", "4c", 0, 0.8443, 0.25]], "relaxed_in": "r²SCAN", "starting_structure": "a calculated one from the Alexandria database"}, "values": {"plasma_frequency_eV": 2.73, "rms_fermi_velocity_1e5_m_per_s": 2.9, "resistivity_times_mean_free_path_1e-16_ohm_m2": 21.4, "lowest_plasma_frequency_eV": 1.78, "highest_plasma_frequency_eV": 3.11, "resistivity_times_mean_free_path_along_best_axis_1e-16_ohm_m2": 16.9, "resistivity_times_mean_free_path_along_worst_axis_1e-16_ohm_m2": 41.7, "spin_polarisation_of_current_percent": -2}, "ground_state": {"method": "r²SCAN", "program": "dft", "energy_above_hull_meV_per_atom": 74, "magnetic_order": "ferromagnetic", "kind_of_order_is_decided_in_this_method": false}, "notes_on_the_results": {"notes": ["The plasma frequency is 3.11 eV along c, 3.08 along a and 1.78 along b, with a root mean square of 2.73.", "The resistivity times λ is 16.9 × 10⁻¹⁶ Ω m² along c, 17.5 along a and 41.7 along b, with a harmonic mean of 21.4.", "The mean plasma frequency is 1.91 eV for the majority spin and 1.95 eV for the minority spin, which add in squares. In these sums the two spins have 0.42 and 0.25 states per eV and atom, with root-mean-square velocities of 2.56 and 3.40 × 10⁵ m/s. With one relaxation time, the current's spin polarisation is 2%, in favour of the minority spin.", "The remaining notes are on the crystal's structure and ground state.", "The magnetic order is undecided, since the lowest states are too close to rank with confidence."]}, "run_times": {"this_property": ["r²SCAN single point with band energies, 14 runs (10 atoms, 560 k-points, spin-polarised): from 24 s (bands at 79 k-points) to 50 s (bands at 623 k-points) on 16 vCPUs (AMD EPYC), summing to 8.9 min.", "BoltzTraP2, band interpolation and Boltzmann transport, 5 runs (10 atoms, 18 bands): from 5 s (79 irreducible k-points) to 83 s (3,112 irreducible k-points) on 4 vCPUs (AMD EPYC), summing to 1.9 min.", "Together these used 2.5 vCPU-hours."]}}